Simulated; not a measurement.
{"formula": "K3UI2Br6", "space_group": "C2/m", "property": "electric field gradients and quadrupole couplings", "method": {"name": "r²SCAN+U (U = 1 eV on uranium)", "program": "dft", "known_error": "In our tests on 74 crystals, none a known magnet or with a U, 83 quadrupole couplings lay typically 10% from the measured ones, but small ones can be far off, and in four salts with nearly degenerate d orbitals Fe's Mössbauer splittings were mostly 1.6 to 3 times too large."}, "notes": ["The gradients are for atoms at rest. Vzz is the tensor's principal value of largest size. A coupling is the size of eQVzz/h, for the isotope's tabulated quadrupole moment Q (Stone, IAEA, INDC(NDS)-0833, 2021). A site's number counts its element's sites in the structure's order.", "Spin–orbit coupling is left out, which can move the gradients at and beside U and I. In our tests it moved some heavy elements' by next to nothing, and Bi's in Bi₂Se₃ by over half.", "The gradients are those of the magnetic state, whose order, uneven filling of the orbitals or slight distortion can give a site a gradient or an asymmetry that the structure's symmetry forbids. Where it makes a site's atoms differ, the largest is given. An NQR line leaves out the hyperfine field of that order, which would split it.", "The remaining notes are on the crystal's structure and ground state.", "The ground state's moments on uranium are the spins alone, without the orbital moments that spin–orbit coupling brings. The real moments on uranium, and their order, may be quite different, or they may vanish.", "The ground state's two gaps alone don't show whether spin–orbit coupling has inverted the bands.", "In our tests on UO₂, CeO₂ and CeF₃, the gap in r²SCAN+U was about 1 to 3 eV too narrow (against the measured gaps in Chen and Kaltsoyannis, J. Phys. Chem. C 126, 11426, 2022; Lukens et al., Chemical Science, 2023; and Itoh et al., Journal of Luminescence, 2009).", "With spin–orbit coupling a gap in r²SCAN+U is usually too narrow, unless the bands are inverted, so it needn't be nearer the real one than the gap without.", "r²SCAN+U can choose the wrong magnetic order, or give one to a crystal that really has none."], "caution": "The crystal's structure or ground state is in some doubt; see the notes after the results.", "structure": {"cell": {"a": 17.056, "b": 9.389, "c": 6.277, "beta": 90.21}, "sites": [["K", "2a", 0, 0, 0], ["K", "4f", 0.25, 0.25, 0.5], ["U", "2d", 0, 0.5, 0.5], ["I", "4i", 0.192, 0, 0.1337], ["Br", "4i", 0.3712, 0, 0.7477], ["Br", "8j", 0.0685, 0.2943, 0.7402]], "relaxed_in": "r²SCAN+U (U = 1 eV on uranium)", "starting_structure": "a calculated one from the Alexandria database"}, "values": {"sites": {"K1": {"Vzz_1e21_V_per_m2": -2.53, "asymmetry": 0.53, "isotope": "39K", "quadrupole_coupling_size_MHz": 3.69, "highest_NQR_line_MHz": 1.93}, "K2": {"Vzz_1e21_V_per_m2": -2.19, "asymmetry": 0.47, "isotope": "39K", "quadrupole_coupling_size_MHz": 3.2, "highest_NQR_line_MHz": 1.66}, "U": {"Vzz_1e21_V_per_m2": null}, "I": {"Vzz_1e21_V_per_m2": 4.51, "asymmetry": 0.71, "isotope": "127I", "quadrupole_coupling_size_MHz": 75.0, "highest_NQR_line_MHz": 20.8}, "Br1": {"Vzz_1e21_V_per_m2": 13.0, "asymmetry": 0.05, "Vzz_axis": "towards a neighbouring U", "isotope": "79Br", "quadrupole_coupling_size_MHz": 96.8, "highest_NQR_line_MHz": 48.4}, "Br2": {"Vzz_1e21_V_per_m2": 12.7, "asymmetry": 0.23, "Vzz_axis": "towards a neighbouring U", "isotope": "79Br", "quadrupole_coupling_size_MHz": 94.9, "highest_NQR_line_MHz": 47.8}}}, "ground_state": {"method": "r²SCAN+U", "program": "dft", "energy_above_hull_meV_per_atom": 96, "magnetic_order": "ferromagnetic", "kind_of_order_is_decided_in_this_method": false}, "notes_on_the_results": {"notes": ["In 10²¹ V/m², Vzz comes out as +7.11 (asymmetry 0.27) at U. That isn't given as a value, since the f shell may be partly filled, and this calculation can't be relied on for which of its orbitals are filled.", "By Löwdin's projections, Br1's p orbital along the axis of Vzz holds 1.64 electrons, and the two across it 1.81 each on average; Br2's p orbital along the axis of Vzz holds 1.66 electrons, and the two across it 1.82 each on average. These counts move charge from anions to cations, so they compare only between sites with like neighbours, and to about 0.03 electron. In our tests an imbalance of under 0.2 electron followed the gradient poorly.", "The remaining notes are on the crystal's structure and ground state.", "The crystal's relaxation began in space group P-1 with 12 atoms in the primitive cell, and ended within 0.03 Å of the higher symmetry of space group C2/m.", "The magnetic order is undecided, since the lowest states are too close to rank with confidence.", "The electrons with a U may settle in several states, and this is the lowest that a search found in this cell."]}, "run_times": {"this_property": ["r²SCAN+U single point with electric field gradients (12 atoms, 96 k-points, spin-polarised): 77 s on 16 vCPUs (Intel Xeon).", "r²SCAN+U single point (12 atoms, 96 k-points, spin-polarised): 3.7 min on 16 vCPUs (Intel Xeon).", "Together these used 80 vCPU-minutes."]}}